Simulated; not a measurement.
{"formula": "La3Zn3Al8", "space_group": "Immm", "property": "orbital make-up of the electronic states", "method": {"name": "r²SCAN, with Löwdin's projections of the states", "program": "our DFT code", "known_error": "In our tests on 61 crystals, our DFT code and VASP agreed within 0.05 eV on a centre and 1 point on a share nine times in ten, but another choice of orbitals often changes a share by 10 to 60% of itself, and typically moves a centre by 0.1 eV, or by 0.3 for an early metal's d and 0.7 for a metal's p."}, "notes": ["Our DFT code projects the states on free atoms' orbitals, made orthogonal by Löwdin's method, and our own script averages over energy, so counts and shares are approximate.", "A shell's centre is the mean energy of the middle 80% of its filled states, over all its element's atoms, and its marks are the means around their 10% and 90% points. Its count includes its share of the bonds, so a formally empty shell has one too.", "In our tests against measurement (in arXiv:1505.05245 and arXiv:2007.11150), r²SCAN put the d states of Zn and Cd 1.6 to 3.2 eV too high.", "Energies are from the Fermi level, and states are counted down to −12 eV, or −17 for La 5d, Zn 3d and Al 3p. A shell may have gaps between its marks, so its centre is a mean and needn't be a level. Weight in a distant band can pull a mark far out, and the centre too.", "Densities of states are of both spins, and are converged to about 5%, except beside narrow peaks and in dips. Those at the Fermi level are averaged over about 0.1 eV, so beside a steep edge they take in its tail.", "The rest of the states lies in shells that aren't named, such as most elements' outer s, or in no orbital, as between the atoms. Most metals' empty p shells aren't projected on, so their neighbours' counts and shares take in part of that weight.", "The d shell of La is wide enough to take in part of the neighbours' states, so its weight in the filled states and at the Fermi level can be too high.", "The f shell of La is empty in the free atom, so its count is mixed in from other states, and its weight in the filled states and at the Fermi level depends much on the projection."], "values": {"filled_shells": {"La 5d": {"electrons_per_atom": 2.6, "centre_eV": -2.03, "lower_mark_eV": -6.0, "upper_mark_eV": -0.3}, "La 4f": {"electrons_per_atom": 0.1, "centre_eV": -1.72, "lower_mark_eV": -4.6, "upper_mark_eV": -0.2}, "Zn 3d": {"electrons_per_atom": 9.9, "centre_eV": -7.55, "lower_mark_eV": -7.8, "upper_mark_eV": -7.1}, "Al 3p": {"electrons_per_atom": 2.3, "centre_eV": -3.06, "lower_mark_eV": -7.6, "upper_mark_eV": -0.8}}, "states_at_the_fermi_level_per_eV_per_atom": 0.39, "mean_states_per_eV_per_atom_in_ranges_from_the_fermi_level": {"−1.5 to 0 eV": 0.5, "−0.3 to 0 eV": 0.41, "0 to 0.3 eV": 0.31, "0 to 1.5 eV": 0.44}, "shares_at_the_fermi_level_percent": {"La 5d": 43, "Al 3p": 32, "La 4f": 4, "Zn 3d": 1, "the rest": 20}, "states_at_the_fermi_level_per_eV_per_atom_of_its_element": {"La 5d": 0.78, "La 4f": 0.08, "Zn 3d": 0.017, "Al 3p": 0.22}}, "structure": {"cell": {"a": 4.43, "b": 10.195, "c": 12.779}, "sites": [["La", "2a", 0, 0, 0], ["La", "4i", 0, 0, 0.3167], ["Zn", "2d", 0.5, 0, 0.5], ["Zn", "4h", 0, 0.2233, 0.5], ["Al", "8l", 0, 0.278, 0.1275], ["Al", "8l", 0, 0.3665, 0.3345]], "relaxed_in": "r²SCAN", "starting_structure": "a calculated one from the Alexandria database"}, "ground_state": {"method": "r²SCAN", "program": "our DFT code", "energy_above_hull_meV_per_atom": 87, "magnetic_order": "none"}, "notes_on_the_results": {"notes": ["Within 1.5 eV of the Fermi level the density of states, per eV and atom and averaged over about 0.1 eV, is highest (0.74) at the lower end of that range. Within 1.5 eV of the Fermi level it is lowest (0.24) at +0.30 eV."]}, "run_times": {"this_property": ["Our DFT code, r²SCAN single point with density of states (14 atoms, 9×9×9 k-mesh, 16×16×16 k-mesh for the density of states): 92 s on 16 vCPUs (AMD EPYC)."]}}